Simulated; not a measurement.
{"material": "amorphous SiO₂/largely crystalline HfO₂ with an oxide layer of 75% Al and 25% Li", "family": "dipole layers between amorphous silica and largely crystalline hafnia", "design": {"dopant": "Al", "codopant": "Li", "share": 25}, "added_cations_1e14_per_cm2": {"Al": 5.44, "Li": 1.81}, "method": "Learned potentials made this structure. NEP89 quenched the two films, and PET-MAD relaxed them, and then, with every mass set to 25 u, melted the middle of the stack at 5000 K, held it at 3200 K for 4.5 ps, cooled it to 1400 K in 9 ps and then to 100 K, and relaxed it. r²SCAN at 500 eV (PAW, Γ point, dipole correction) then relaxed it for up to 12 steps, towards 0.12 eV/Å. Atoms tagged 0 stayed where the potentials put them, and those tagged 2 moved as one body. The undoped stacks' and crystalline oxides' values were calculated beforehand in the DFT code, with the same PAW files. A threshold shift is the vacuum step of a blank, which is the same stack with a layer of HfO₂, less this stack's.", "check_against_measurements": "This method missed its check: for six elements, differences between mean shifts were 0.32 V off, where 0.25 was allowed and predicting no change gives 0.44. That supports a large change's direction, and not its size. The other quantities are unchecked. Measured with Al alone, in other stacks: +40 mV for each 10¹⁴/cm² (Suarez-Segovia et al., IEEE Electron Device Letters), and +0.12 V for 0.56 nm of its oxide (Zheng et al., IEEE Transactions on Electron Devices, 2022). No measured shift was compared for Li.", "limits": "There is no silicon channel, gate metal or fixed charge, and the layer was put at the interface by hand. The potentials have no explicit long-range electrostatics. PET-MAD's energies favour large dipoles more than r²SCAN's do, so it probably exaggerates differences between layers. The slab's free faces can set its gap. The melt's height is fixed by an assumed volume for each oxide, which the added thickness mostly repeats.", "note": "This is one small glass. Its step scatters from glass to glass by 0.6 to 1.2 V, depending on the layer, so only the mean of many is a prediction. A state's shares are as the DFT code divides it among the atoms, and another division would give other shares.", "zero_of_the_shifts": "The blank only adds HfO₂ to HfO₂, which should shift nothing, yet its vacuum step lies 0.26 ± 0.05 V from that of the stack with no layer, for an unknown cause. So the zero of these shifts is unsure by about that much, and those from the blank were mostly more negative than the measured ones.", "threshold_shift_of_all_cells_V": {"mean": -0.305, "standard_error": 0.081, "cells": 128, "mean_from_the_stack_with_no_layer": -0.041}, "r2SCAN": {"vacuum_step_hafnia_less_silica_eV": -1.569, "slab_gap_eV": 3.744, "highest_filled_state_shares": {"O": 0.94, "Si": 0.0, "Hf": 0.05, "Li": 0.0, "Al": 0.0}, "lowest_empty_state_shares": {"O": 0.41, "Si": 0.0, "Hf": 0.58, "Li": 0.0, "Al": 0.01}, "threshold_shift_V": 0.173, "largest_force_left_eV_per_angstrom": 0.197, "dopants": {"Al": {"effective_coordination_number": 4.31, "oxygen_bond_angstrom": 1.8, "share_of_its_oxygens_on_Si": 0.36, "share_of_its_oxygens_on_Hf": 0.68}, "Li": {"effective_coordination_number": 2.78, "oxygen_bond_angstrom": 1.958, "share_of_its_oxygens_on_Si": 0.83, "share_of_its_oxygens_on_Hf": 0.17}}, "Si_O_Si_bridges": 43, "oxygens_on_one_Si": 10, "O_O_bonds": 0}, "structure_from_the_learned_potentials": {"cell_angstrom": [10.5, 10.5, 28.0], "elements": "O O Si O Si O O O O O Si Si O O O O O O O Si O O Si O O O O O Si O O O O Si O Si O Si O O Si O O O Si O O O Si O Si Si Si Si Si O O O O O O O O O Si Si Si Si O Si O Si O O O Hf O O O O O O O Hf Hf O O O O O Hf Hf O O O O O O Hf Hf O O Hf O Hf O O Hf Hf O Hf Hf O O Hf O Hf O O Hf O O O O O O Hf O Hf O O Hf O O O Hf O Hf Hf O O Hf Hf O O Li O Al Al Al O Al O O O Li O O Al O O Al", "tags": "111011001000011111000100110010101011101010011011010000000011000001111111212212121112222111212211112111111221122112221222212122221122111211222112111111111111111111", "positions_angstrom": [[0.63, 2.705, 11.625], [10.308, 4.024, 9.362], [1.673, 0.645, 9.417], [2.556, 7.418, 8.655], [10.258, 2.677, 10.283], [7.556, 0.403, 12.723], [2.048, 0.667, 7.828], [3.734, 3.728, 5.895], [1.506, 9.574, 9.809], [0.396, 8.59, 7.611], [4.088, 7.032, 8.305], [5.14, 9.681, 6.776], [4.251, 5.845, 7.218], [2.813, 8.951, 13.072], [5.103, 7.948, 12.153], [5.819, 2.29, 13.109], [0.207, 7.223, 9.868], [0.797, 5.223, 11.614], [7.866, 5.01, 7.506], [4.957, 4.532, 6.579], [5.914, 10.472, 7.978], [8.172, 0.018, 9.352], [1.022, 4.642, 8.469], [4.654, 8.32, 7.515], [6.372, 1.498, 10.584], [6.105, 9.065, 10.033], [7.579, 8.41, 7.806], [7.849, 2.363, 8.245], [8.345, 0.81, 14.111], [9.134, 9.117, 5.734], [9.35, 2.07, 14.052], [1.551, 3.405, 7.557], [7.133, 4.358, 9.886], [1.189, 8.236, 8.959], [4.872, 0.037, 12.199], [10.337, 6.482, 11.306], [5.09, 9.203, 14.428], [7.139, 3.821, 8.325], [2.879, 6.447, 11.995], [9.204, 5.132, 5.363], [2.338, 5.215, 11.138], [6.347, 9.361, 5.701], [3.873, 10.435, 6.103], [2.214, 5.082, 9.493], [4.394, 9.188, 12.981], [7.524, 7.031, 5.62], [7.09, 6.902, 10.716], [0.263, 1.421, 9.403], [2.306, 0.413, 6.245], [2.558, 1.334, 10.644], [7.704, 5.474, 5.957], [7.001, 9.549, 8.801], [0.225, 5.644, 5.75], [2.143, 3.384, 6.015], [7.676, 8.526, 6.181], [5.615, 3.677, 7.796], [6.231, 4.824, 5.551], [2.024, 1.841, 5.511], [4.78, 6.757, 9.719], [8.764, 2.304, 10.719], [0.423, 7.21, 5.294], [0.58, 5.734, 7.344], [1.295, 9.807, 5.579], [1.266, 4.502, 5.186], [0.193, 8.676, 6.019], [5.697, 7.673, 10.707], [7.398, 5.381, 11.134], [7.752, 1.549, 9.711], [6.439, 4.991, 12.38], [6.135, 1.044, 12.154], [2.408, 2.316, 13.452], [2.203, 2.424, 11.861], [9.267, 6.733, 20.98], [5.944, 2.706, 17.008], [7.517, 9.486, 22.753], [5.77, 8.197, 22.373], [3.903, 5.353, 19.19], [2.271, 4.213, 20.79], [0.579, 9.92, 19.073], [4.021, 1.803, 22.812], [0.528, 2.9, 18.957], [3.094, 3.799, 11.522], [2.718, 5.133, 16.883], [9.273, 2.954, 22.378], [0.518, 0.369, 21.279], [5.775, 4.205, 20.793], [0.523, 1.803, 22.807], [9.108, 5.366, 16.729], [9.009, 10.418, 17.097], [4.602, 4.215, 14.467], [9.268, 8.198, 22.372], [5.771, 9.076, 18.658], [4.014, 9.487, 22.747], [7.518, 7.045, 22.8], [7.581, 2.786, 18.96], [7.602, 0.018, 19.185], [5.635, 5.488, 17.392], [4.132, 7.976, 19.21], [7.519, 5.614, 21.273], [7.544, 1.349, 17.501], [7.506, 7.96, 18.613], [6.389, 6.493, 15.029], [2.401, 9.008, 18.802], [0.563, 5.421, 18.828], [9.229, 9.217, 18.685], [4.016, 7.047, 22.799], [4.019, 4.242, 22.745], [2.236, 3.912, 18.603], [9.306, 3.646, 15.266], [0.514, 9.488, 22.744], [4.017, 5.616, 21.273], [4.219, 1.519, 17.368], [7.615, 5.345, 19.04], [7.523, 1.801, 22.814], [4.019, 0.369, 21.285], [0.52, 4.244, 22.741], [0.946, 6.271, 16.483], [5.773, 9.456, 20.795], [2.27, 6.735, 20.975], [5.773, 2.951, 22.38], [2.272, 1.483, 20.991], [7.596, 8.317, 15.997], [5.768, 6.729, 20.983], [9.1, 2.702, 16.941], [2.266, 9.459, 20.79], [9.271, 4.208, 20.79], [2.272, 2.955, 22.376], [5.772, 1.48, 20.998], [2.824, 3.387, 15.133], [7.263, 3.895, 14.858], [9.27, 1.484, 20.994], [7.52, 0.366, 21.286], [10.048, 8.032, 17.022], [5.193, 7.881, 17.018], [2.34, 7.523, 17.466], [2.268, 8.199, 22.369], [1.437, 6.966, 14.763], [5.856, 4.001, 18.707], [0.518, 5.618, 21.268], [7.523, 4.242, 22.748], [9.263, 9.458, 20.793], [9.417, 3.987, 18.63], [7.389, 6.468, 17.16], [0.519, 7.048, 22.795], [0.744, 4.296, 15.345], [4.86, 3.734, 12.361], [8.952, 5.647, 11.526], [6.145, 5.067, 14.134], [5.906, 2.519, 14.925], [1.883, 7.474, 13.121], [0.178, 7.632, 12.415], [5.935, 8.135, 15.412], [7.231, 1.187, 15.274], [3.672, 0.028, 18.762], [9.228, 9.934, 14.377], [9.609, 9.118, 12.72], [2.439, 2.514, 16.96], [5.815, 0.139, 17.391], [3.986, 6.551, 17.801], [4.261, 1.841, 15.379], [4.122, 2.832, 18.893], [9.128, 9.103, 15.906]]}, "structure_after_r2SCAN": {"cell_angstrom": [10.5, 10.5, 28.0], "elements": "O O Si O Si O O O O O Si Si O O O O O O O Si O O Si O O O O O Si O O O O Si O Si O Si O O Si O O O Si O O O Si O Si Si Si Si Si O O O O O O O O O Si Si Si Si O Si O Si O O O Hf O O O O O O O Hf Hf O O O O O Hf Hf O O O O O O Hf Hf O O Hf O Hf O O Hf Hf O Hf Hf O O Hf O Hf O O Hf O O O O O O Hf O Hf O O Hf O O O Hf O Hf Hf O O Hf Hf O O Li O Al Al Al O Al O O O Li O O Al O O Al", "tags": "111011001000011111000100110010101011101010011011010000000011000001111111212212121112222111212211112111111221122112221222212122221122111211222112111111111111111111", "positions_angstrom": [[0.777, 2.685, 11.559], [10.327, 4.027, 9.381], [1.676, 0.616, 9.386], [2.556, 7.418, 8.655], [10.314, 2.662, 10.278], [7.763, 0.118, 12.474], [2.048, 0.667, 7.828], [3.734, 3.728, 5.895], [1.471, 9.564, 9.834], [0.396, 8.59, 7.611], [4.088, 7.032, 8.305], [5.14, 9.681, 6.776], [4.251, 5.845, 7.218], [2.974, 8.834, 13.044], [5.258, 7.826, 12.134], [6.186, 2.142, 12.962], [0.242, 7.199, 9.862], [0.952, 5.193, 11.587], [7.866, 5.01, 7.506], [4.957, 4.532, 6.579], [5.914, 10.472, 7.978], [8.232, -0.01, 9.277], [1.022, 4.642, 8.469], [4.654, 8.32, 7.515], [6.434, 1.386, 10.492], [6.146, 9.036, 10.04], [7.579, 8.41, 7.806], [7.849, 2.363, 8.245], [8.701, 0.501, 13.768], [9.134, 9.117, 5.734], [9.65, 1.799, 13.642], [1.551, 3.405, 7.557], [7.238, 4.324, 9.87], [1.189, 8.236, 8.959], [5.027, -0.08, 12.211], [10.492, 6.475, 11.324], [5.303, 8.968, 14.406], [7.139, 3.821, 8.325], [3.138, 6.319, 11.843], [9.204, 5.132, 5.363], [2.477, 5.112, 11.056], [6.347, 9.361, 5.701], [3.873, 10.435, 6.103], [2.28, 5.033, 9.43], [4.577, 9.061, 12.976], [7.524, 7.031, 5.62], [7.201, 6.85, 10.606], [0.279, 1.404, 9.388], [2.306, 0.413, 6.245], [2.651, 1.262, 10.53], [7.704, 5.474, 5.957], [7.001, 9.549, 8.801], [0.225, 5.644, 5.75], [2.143, 3.384, 6.015], [7.676, 8.526, 6.181], [5.615, 3.677, 7.796], [6.231, 4.824, 5.551], [2.024, 1.841, 5.511], [4.843, 6.733, 9.678], [8.822, 2.27, 10.704], [0.423, 7.21, 5.294], [0.58, 5.734, 7.344], [1.295, 9.807, 5.579], [1.266, 4.502, 5.186], [0.193, 8.676, 6.019], [5.802, 7.602, 10.659], [7.556, 5.362, 11.084], [7.83, 1.513, 9.665], [6.595, 4.884, 12.278], [6.34, 0.851, 12.043], [2.642, 2.015, 13.278], [2.347, 2.326, 11.752], [9.801, 6.214, 20.646], [6.416, 2.313, 16.704], [8.052, 8.967, 22.419], [6.304, 7.678, 22.039], [4.444, 4.865, 18.85], [2.806, 3.694, 20.456], [1.133, 9.444, 18.749], [4.556, 1.284, 22.478], [0.966, 2.416, 18.632], [3.232, 3.698, 11.437], [3.017, 4.489, 16.575], [9.808, 2.436, 22.044], [1.053, -0.15, 20.945], [6.31, 3.686, 20.459], [1.057, 1.284, 22.472], [9.609, 5.046, 16.382], [9.554, 10.064, 16.768], [4.91, 3.939, 14.361], [9.802, 7.679, 22.038], [6.319, 8.7, 18.36], [4.549, 8.968, 22.413], [8.053, 6.527, 22.466], [8.074, 2.334, 18.651], [8.13, -0.431, 18.852], [6.129, 5.131, 17.095], [4.683, 7.515, 18.961], [8.053, 5.095, 20.939], [8.058, 0.943, 17.172], [8.045, 7.542, 18.266], [6.787, 6.243, 14.806], [2.942, 8.515, 18.479], [1.03, 4.95, 18.533], [9.765, 8.803, 18.32], [4.551, 6.529, 22.465], [4.554, 3.724, 22.411], [2.697, 3.365, 18.305], [9.688, 3.326, 14.911], [1.049, 8.97, 22.41], [4.552, 5.097, 20.939], [4.708, 1.051, 17.07], [8.118, 4.888, 18.691], [8.058, 1.282, 22.48], [4.554, -0.15, 20.951], [1.055, 3.725, 22.407], [1.363, 5.778, 16.243], [6.307, 8.937, 20.461], [2.804, 6.217, 20.641], [6.308, 2.432, 22.046], [2.806, 0.964, 20.657], [8.078, 8.044, 15.65], [6.303, 6.211, 20.649], [9.543, 2.353, 16.575], [2.801, 8.94, 20.455], [9.806, 3.689, 20.456], [2.806, 2.436, 22.042], [6.307, 0.961, 20.664], [3.192, 3.001, 14.992], [7.624, 3.652, 14.677], [9.804, 0.965, 20.66], [8.055, -0.152, 20.952], [10.531, 7.678, 16.667], [5.715, 7.536, 16.777], [2.9, 6.946, 17.235], [2.802, 7.681, 22.035], [1.882, 6.595, 14.601], [6.34, 3.586, 18.369], [1.053, 5.099, 20.934], [8.058, 3.723, 22.414], [9.798, 8.94, 20.459], [9.881, 3.539, 18.307], [7.884, 6.117, 16.789], [1.054, 6.529, 22.461], [1.114, 3.916, 15.019], [5.135, 3.541, 12.157], [9.089, 5.67, 11.549], [6.426, 4.788, 14.018], [6.328, 2.23, 14.757], [2.2, 7.245, 13.03], [0.506, 7.571, 12.408], [6.382, 7.903, 15.167], [7.663, 0.862, 14.996], [4.252, -0.48, 18.475], [9.693, 9.712, 14.035], [11.042, 9.418, 12.638], [2.863, 1.933, 16.738], [6.35, -0.259, 17.07], [4.608, 6.209, 17.632], [4.699, 1.48, 15.11], [4.63, 2.354, 18.581], [9.632, 8.788, 15.528]]}, "run_times": ["melt and quench of 2 cells with the learned potential PET-MAD, 64 runs (162 atoms): 2,732 to 5,122 s each on 4 vCPUs (AMD EPYC, Intel Xeon).", "r²SCAN relaxation, 128 runs (162 atoms): 128 to 1,038 s each on 16 vCPUs (AMD EPYC, Intel Xeon).", "HSE06 single point, 4 runs (162 atoms): 562 to 957 s each on 16 vCPUs (AMD EPYC, Intel Xeon)."]}